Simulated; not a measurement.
{"formula": "SrGaO(BO3)", "space_group": "Pbam", "property": "band gap under pressure", "method": {"name": "r²SCAN, from cells of slightly less and more volume with the shape and atoms relaxed, at 0 K", "program": "dft", "known_error": "In our tests of r²SCAN on nine mostly stiff crystals without moments, the gap's dE/d ln V was on average 1.0 eV from the measured one and its dE/dP 7 meV per GPa, though a soft crystal's error per GPa can be many times that."}, "notes": ["The remaining notes are on the crystal's structure and ground state.", "The gap in r²SCAN is typically 20 to 30% too narrow, by our tests."], "caution": "Some of these results are doubtful; see the notes after them.", "values": {"gap_slope_with_pressure_meV_per_GPa": 47.6, "gap_slope_with_log_volume_eV": -4.09, "least_direct_gap_slope_with_log_volume_eV": -4.09, "hydrostatic_bulk_modulus_GPa": 86.0}, "structure": {"cell": {"a": 9.036, "b": 15.44, "c": 5.912}, "sites": [["Sr", "4g", 0.0726, 0.121, 0], ["Sr", "4h", 0.2138, 0.9796, 0.5], ["Ga", "8i", 0.0379, 0.6536, 0.2493], ["B", "4g", 0.2063, 0.425, 0], ["B", "4h", 0.0178, 0.1873, 0.5], ["O", "4g", 0.1547, 0.6454, 0], ["O", "4g", 0.1614, 0.9674, 0], ["O", "4h", 0.0294, 0.0993, 0.5], ["O", "4h", 0.1229, 0.6078, 0.5], ["O", "8i", 0.0105, 0.2309, 0.2956], ["O", "8i", 0.1406, 0.4034, 0.2037]], "relaxed_in": "r²SCAN", "starting_structure": "a calculated one from the Materials Project"}, "ground_state": {"method": "r²SCAN", "program": "dft", "energy_above_hull_meV_per_atom": 5, "band_gap_eV": 4.44, "magnetic_order": "none"}, "notes_on_the_results": {"notes": ["With 2% less and more volume (steps of 0.02 in ln V), and the shape and atoms relaxed, the pressure changes by +1.80 and −1.64 GPa, which is a bulk modulus of 86.0 GPa. Each 1% of volume changes a by 0.39%, b by 0.31% and c by 0.31%.", "The r²SCAN gap changes by +82 meV when squeezed and by −81 meV when stretched, so dE/d ln V is −4.09 eV and dE/dP is 47.6 meV per GPa.", "The gap stays direct, so the least direct gap has nearly the same slope.", "In this method a strain lowers the structure's energy, so it is mechanically unstable, and these results are for it with its symmetry kept.", "The remaining notes are on the crystal's structure and ground state.", "The crystal's relaxation began in space group P2_12_12 with 56 atoms in the primitive cell, and ended within 0.03 Å of the higher symmetry of space group Pbam.", "The crystal lies 5 meV per atom above another structure of this formula, a measured one (COD 1511162) in space group Pccn."]}, "run_times": {"this_property": ["r²SCAN relaxation in a fixed cell, 6 runs (56 atoms, 60 k-points): from 73 s (4 steps) to 1.9 min (5 steps) on 16 vCPUs (AMD EPYC), summing to 8.9 min.", "r²SCAN single point with band energies, 3 runs (56 atoms, 12 k-points, bands at 34 k-points): 45 to 59 s each on 16 vCPUs, summing to 2.6 min.", "Together these used 3.1 vCPU-hours."]}}